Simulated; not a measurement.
{"formula": "Cs5BiMo4O16", "space_group": "C2/c", "property": "band gap", "method": {"name": "HSE06, without phonons or spin–orbit coupling, but for the values that name the coupling", "program": "dft"}, "notes": ["The change that spin–orbit coupling makes to the gap is from HSE06 made self-consistent with it.", "HSE06's band edges weren't searched for again with the coupling, so its gap with that may really be narrower.", "Coordinates of k are in the reciprocal axes of the conventional cell."], "caution": "The crystal's structure or ground state is in some doubt; see the notes after the results.", "structure": {"cell": {"a": 8.393, "b": 25.449, "c": 10.475, "beta": 109.98}, "sites": [["Cs", "4e", 0, 0.0606, 0.25], ["Cs", "8f", 0.1106, 0.4405, 0.9434], ["Cs", "8f", 0.121, 0.1879, 0.948], ["Bi", "4e", 0, 0.3043, 0.25], ["Mo", "8f", 0.2094, 0.3122, 0.6386], ["Mo", "8f", 0.2247, 0.0725, 0.6468], ["O", "8f", 0.0027, 0.0753, 0.5799], ["O", "8f", 0.0268, 0.31, 0.4829], ["O", "8f", 0.1084, 0.1792, 0.4024], ["O", "8f", 0.1918, 0.363, 0.7453], ["O", "8f", 0.1893, 0.3658, 0.2648], ["O", "8f", 0.1996, 0.4388, 0.4862], ["O", "8f", 0.2119, 0.4809, 0.2419], ["O", "8f", 0.2284, 0.2511, 0.727]], "relaxed_in": "r²SCAN", "starting_structure": "a calculated one from the Materials Project"}, "values": {"band_gap_eV": 4.87, "gap_type": "direct", "valence_top_at": "zone-boundary point k = (0.5, 0.5, −0.5)", "conduction_bottom_at": "zone-boundary point k = (0.5, 0.5, −0.5)", "least_direct_gap_eV": 4.87, "band_gap_with_spin_orbit_eV": 4.37, "gap_type_with_spin_orbit": "indirect, but nearly direct", "least_direct_gap_with_spin_orbit_eV": 4.38}, "ground_state": {"method": "r²SCAN", "program": "dft", "energy_above_hull_meV_per_atom": 0, "band_gap_eV": 4.03, "band_gap_with_spin_orbit_eV": 3.58, "magnetic_order": "none"}, "notes_on_the_results": {"notes": ["The remaining notes are on the crystal's structure and ground state.", "The ground state's band edges weren't searched for again with spin–orbit coupling, so its gap with that may be too wide."], "on_the_method": {"known_error": "In our tests on 35 oxides of early transition metals to which it gave over 4 eV, HSE06's gap was always wider than the measured one, mostly an edge of absorption, by 1.0 eV on average."}}, "run_times": {"this_property": ["HSE06 single point with band energies, 2 runs (52 atoms, 6 k-points): 42 s (bands at 1 k-point) and 47 s (bands at 4 k-points) on 32 vCPUs (AMD EPYC).", "HSE06+SOC single point with band energies (52 atoms, 6 k-points, bands at 1 k-point): 3.8 min on 32 vCPUs (AMD EPYC).", "Together these used 2.8 vCPU-hours."]}}